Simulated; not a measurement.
{"formula": "KInS2", "space_group": "C2/c", "property": "electric field gradients and quadrupole couplings", "method": {"name": "r²SCAN+rVV10", "program": "dft", "known_error": "In our tests on 74 crystals, 83 quadrupole couplings of various elements lay typically 10% from the measured ones, and within 25% four times in five, though small ones can be far off."}, "notes": ["The gradients are for atoms at rest. Vzz is the tensor's principal value of largest size. A coupling is the size of eQVzz/h, for the isotope's tabulated quadrupole moment Q (Stone, IAEA, INDC(NDS)-0833, 2021). A site's number counts its element's sites in the structure's order.", "Spin–orbit coupling is left out, which can move the gradients at and beside In. In our tests it moved some heavy elements' by next to nothing, and Bi's in Bi₂Se₃ by over half.", "The remaining notes are on the crystal's structure and ground state.", "The gap in r²SCAN+rVV10 is typically 20 to 30% too narrow, by our tests."], "caution": "Some of these results are doubtful; see the notes after them.", "structure": {"cell": {"a": 10.991, "b": 10.99, "c": 14.999, "beta": 101.72}, "sites": [["K", "8f", 0.0412, 0.1966, 0.3819], ["K", "8f", 0.2089, 0.4506, 0.1195], ["In", "8f", 0.0992, 0.1827, 0.6549], ["In", "8f", 0.1497, 0.4309, 0.8479], ["S", "4e", 0, 0.4336, 0.25], ["S", "4e", 0, 0.9536, 0.25], ["S", "8f", 0.0443, 0.3146, 0.9494], ["S", "8f", 0.2008, 0.0627, 0.5522], ["S", "8f", 0.2387, 0.1959, 0.2447]], "relaxed_in": "r²SCAN+rVV10", "starting_structure": "a measured one from the Crystallography Open Database"}, "values": {"sites": {"K1": {"Vzz_1e21_V_per_m2": -0.71, "asymmetry": 0.93, "isotope": "39K", "quadrupole_coupling_size_MHz": 1.04, "highest_NQR_line_MHz": 0.587}, "K2": {"Vzz_1e21_V_per_m2": -0.42, "asymmetry": 0.95, "isotope": "39K", "quadrupole_coupling_size_MHz": 0.614, "highest_NQR_line_MHz": 0.35}, "In1": {"Vzz_1e21_V_per_m2": -2.13, "asymmetry": 0.21, "Vzz_axis": "at 36° to its shortest bond (to S)", "isotope": "115In", "quadrupole_coupling_size_MHz": 39.7, "highest_NQR_line_MHz": 6.59}, "In2": {"Vzz_1e21_V_per_m2": -1.55, "asymmetry": 0.53, "Vzz_axis": "at 33° to its shortest bond (to S)", "isotope": "115In", "quadrupole_coupling_size_MHz": 28.9, "highest_NQR_line_MHz": 4.7}, "S1": {"Vzz_1e21_V_per_m2": -9.89, "asymmetry": 0.6, "isotope": "33S", "quadrupole_coupling_size_MHz": 16.6, "highest_NQR_line_MHz": 8.78}, "S2": {"Vzz_1e21_V_per_m2": -10.3, "asymmetry": 0.62, "isotope": "33S", "quadrupole_coupling_size_MHz": 17.3, "highest_NQR_line_MHz": 9.17}, "S3": {"Vzz_1e21_V_per_m2": -10.7, "asymmetry": 0.46, "isotope": "33S", "quadrupole_coupling_size_MHz": 18.0, "highest_NQR_line_MHz": 9.29}, "S4": {"Vzz_1e21_V_per_m2": -10.2, "asymmetry": 0.58, "isotope": "33S", "quadrupole_coupling_size_MHz": 17.1, "highest_NQR_line_MHz": 9.02}, "S5": {"Vzz_1e21_V_per_m2": -10.1, "asymmetry": 0.61, "isotope": "33S", "quadrupole_coupling_size_MHz": 16.9, "highest_NQR_line_MHz": 8.98}}}, "ground_state": {"method": "r²SCAN+rVV10", "program": "dft", "energy_above_hull_meV_per_atom": 0, "magnetic_order": "none"}, "notes_on_the_results": {"notes": ["By Löwdin's projections, In1's p orbital along the axis of Vzz holds 0.55 electrons, and the two across it 0.52 each on average; In2's p orbital along the axis of Vzz holds 0.55 electrons, and the two across it 0.52 each on average. These counts move charge from anions to cations, so they compare only between sites with like neighbours, and to about 0.03 electron. In our tests an imbalance of under 0.2 electron followed the gradient poorly.", "Where the asymmetry is near 1, Vzz's sign and axis say little."]}, "run_times": {"this_property": ["r²SCAN+rVV10 single point with electric field gradients (32 atoms, 48 k-points): 22 s on 16 vCPUs (AMD EPYC).", "r²SCAN+rVV10 single point (32 atoms, 48 k-points): 36 s on 16 vCPUs (AMD EPYC).", "Together these used 15 vCPU-minutes."]}}